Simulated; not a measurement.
{"formula": "K3Cu3Ta2Se8", "space_group": "C2/c", "property": "orbital make-up of the electronic states", "method": {"name": "r²SCAN+rVV10, with Löwdin's projections of the states", "program": "our DFT code", "known_error": "In our tests on 61 crystals, our DFT code and VASP agreed within 0.05 eV on a centre and 1 point on a share nine times in ten, but another choice of orbitals often changes a share by 10 to 60% of itself, and typically moves a centre by 0.1 eV, or by 0.3 for an early metal's d and 0.7 for a metal's p."}, "notes": ["Our DFT code projects the states on free atoms' orbitals, made orthogonal by Löwdin's method, and our own script averages over energy, so counts and shares are approximate.", "A shell's centre is the mean energy of the middle 80% of its filled states, over all its element's atoms, and its marks are the means around their 10% and 90% points. Its count includes its share of the bonds, so a formally empty shell has one too.", "Energies are from the valence-band top, and states are counted down to −12 eV, or −17 for K 3p, Ta 5d and Se 4p. A shell may have gaps between its marks, so its centre is a mean and needn't be a level. Weight in a distant band can pull a mark far out, and the centre too.", "The shares of the highest filled and the lowest empty state are means over any states that are degenerate with them. Those within 0.3 eV can differ, since a flatter band nearby can outweigh that state.", "The rest of the states lies in shells that aren't named, such as most elements' outer s, or in no orbital, as between the atoms. Most metals' empty p shells aren't projected on, so their neighbours' counts and shares take in part of that weight.", "These states are calculated without spin–orbit coupling, which would split Se 4p and Ta 5d.", "The remaining notes are on the crystal's structure and ground state.", "r²SCAN+rVV10 puts Cu's and Ag's filled d levels too high, so such a compound's gap is typically 0.6 to 1.1 eV too narrow, and can close."], "structure": {"cell": {"a": 24.101, "b": 5.666, "c": 14.839, "beta": 121.82}, "sites": [["K", "4a", 0, 0, 0], ["K", "8f", 0.1876, 0.4726, 0.0903], ["Cu", "4e", 0, 0.7354, 0.25], ["Cu", "8f", 0.1236, 0.2285, 0.2802], ["Ta", "8f", 0.1261, 0.272, 0.7802], ["Se", "8f", 0.0343, 0.4863, 0.154], ["Se", "8f", 0.093, 0.0296, 0.879], ["Se", "8f", 0.1588, 0.0208, 0.6853], ["Se", "8f", 0.2156, 0.4789, 0.3964]], "relaxed_in": "r²SCAN+rVV10", "starting_structure": "a calculated one from the Materials Project"}, "values": {"filled_shells": {"K 3p": {"electrons_per_atom": 6.0, "centre_eV": -13.83, "lower_mark_eV": -13.9, "upper_mark_eV": -13.6}, "Cu 3d": {"electrons_per_atom": 9.7, "centre_eV": -2.01, "lower_mark_eV": -3.5, "upper_mark_eV": -0.7}, "Ta 5d": {"electrons_per_atom": 3.9, "centre_eV": null, "lower_mark_eV": null, "upper_mark_eV": -1.2}, "Se 4p": {"electrons_per_atom": 4.7, "centre_eV": -2.62, "lower_mark_eV": -4.4, "upper_mark_eV": -0.5}}, "shares_within_0.3_eV_of_the_valence_band_top_percent": {"Se 4p": 63, "Cu 3d": 32, "Ta 5d": 2, "the rest": 3}, "shares_within_0.3_eV_of_the_conduction_band_bottom_percent": {"Ta 5d": 54, "Se 4p": 28, "Cu 3d": 4, "the rest": 15}, "shares_of_the_highest_filled_state_percent": {"Se 4p": 66, "Cu 3d": 31, "the rest": 3}, "shares_of_the_lowest_empty_state_percent": {"Ta 5d": 57, "Se 4p": 24, "Cu 3d": 2, "the rest": 17}}, "ground_state": {"method": "r²SCAN+rVV10", "program": "our DFT code", "energy_above_hull_meV_per_atom": 0, "magnetic_order": "none"}, "notes_on_the_results": {"notes": ["Part of Ta 5d lies far down, among the s bands, which pull its lower mark down to −8.1 eV, and can pull its centre too, which comes out at −2.93 eV, so neither is given as a value.", "The highest energy at which K 3p holds most of the states is −13.75 eV, and the next band begins 0.15 eV above that."]}, "run_times": {"this_property": ["Our DFT code, r²SCAN+rVV10 single point with density of states (32 atoms, 5×5×5 k-mesh, 11×11×11 k-mesh for the density of states): 11 min on 16 vCPUs (AMD EPYC)."]}}